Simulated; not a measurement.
{"formula": "VCr2C2", "space_group": "Cmcm", "property": "relaxed structure and formation energy", "method": {"name": "r²SCAN", "program": "dft", "known_error": "On magnetic metals in our tests, it missed measured formation enthalpies by 0.08 eV per atom and volumes by 2% on average. Its competing phases and elements may have used any of our builds. Put on one zero, their energies agreed within 0.13 meV per atom in nine of ten, but about one magnetic run in fifty ended in another state."}, "notes": ["A learned potential took the relaxation's first steps, and DFT finished it. No distortion of lower symmetry was looked for, except any that an order of spins or orbitals brings, so the crystal may be unstable against one.", "The hull is built from a list of measured and predicted phases of these elements, in the same method. Most of those were relaxed by a learned potential and then loosely by DFT, which in a few left the potential's cell as it was.", "In our tests the cohesive energies of 22 transition metals missed by 0.4 eV per atom on average, and a compound carries its elements' errors in proportion.", "The states at the Fermi level are averaged over about 0.1 eV.", "A label such as C1 counts that element's sites, in the structure's order.", "The formation energy is relative to bcc V, antiferromagnetic bcc Cr and graphite.", "Our list of phases has no other structure of this formula, so none was compared.", "r²SCAN puts the magnetic metals Cr, Fe and Co too low in energy beside many of their compounds, so one that has been made can seem unstable, most of all where that element is among its competing phases. In our tests, the formation energies of CoSb, Co₂P, Zr₂Co, HfCo₂, FeGe, FeSi and Cr₃Si lay about 0.1 to 0.2 eV per atom above measured ones, but those of Pt's alloys with Cr or Fe (CrPt₃, FePt, FePt₃ and Fe₃Pt) lay about as far below.", "r²SCAN can give a metal moments that are too large, or that the real one lacks, and can choose the wrong order."], "caution": "Some of these results are doubtful; see the notes after them.", "structure": {"cell": {"a": 2.877, "b": 9.451, "c": 7.074}, "sites": [["V", "4c", 0, 0.0918, 0.25], ["Cr", "8f", 0, 0.3573, 0.0797], ["C", "4a", 0, 0, 0], ["C", "4c", 0, 0.7375, 0.25]], "relaxed_in": "r²SCAN", "before_relaxation": {"source": "a calculated one from the Alexandria database", "space_group": "Cmcm", "cell": {"a": 2.848, "b": 9.171, "c": 7.106}, "sites": [["V", "4c", 0, 0.0962, 0.25], ["Cr", "8f", 0, 0.3599, 0.0723], ["C", "4a", 0, 0, 0], ["C", "4c", 0, 0.7506, 0.25]]}}, "values": {"formation_energy_eV_per_atom": -0.167, "energy_above_hull_meV_per_atom": 79, "cohesive_energy_eV_per_atom": 5.54, "band_gap_eV": 0.0, "states_at_fermi_level_per_eV_per_atom": 0.6, "unenhanced_sommerfeld_coefficient_mJ_per_K2_per_mol_of_atoms": 1.41, "density_g_per_cm3": 6.18, "volume_Å3_per_atom": 9.62, "magnetic_order": "antiferromagnetic", "kind_of_order_is_decided_in_this_method": true, "net_moment_μB_per_formula_unit": 0.0, "dimensions_of_bonding": 3, "is_polar": false, "nearest_neighbours_Å": {"V–C": 1.97, "Cr–C": 2.05}, "neighbours": {"V": "4 C (2 at 1.97 and 2 at 1.99 Å), 10 Cr (6 at 2.78 and 4 at 2.90 Å) and 2 V at 2.88 Å", "Cr": "5 C (2 at 2.05, 2 at 2.19 and 1 at 2.50 Å), 6 Cr (1 at 2.41 and 5 at 2.73 to 2.92 Å) and 5 V (3 at 2.78 and 2 at 2.90 Å)", "C1": "2 V at 1.97 Å and 4 Cr at 2.05 Å", "C2": "2 V at 1.99 Å (93° apart) and 6 Cr (4 at 2.19 and 2 at 2.50 Å)"}, "lowest_mixture_of_other_formulas": [{"formula": "Cr3C2", "space_group": "Pnma", "share_of_atoms": 0.583, "formation_energy_eV_per_atom": -0.004, "structure_is_from": "the Materials Project"}, {"formula": "V6C5", "space_group": "P3_112", "share_of_atoms": 0.367, "formation_energy_eV_per_atom": -0.662, "structure_is_from": "the Materials Project"}, {"formula": "Cr", "share_of_atoms": 0.05}], "energy_above_that_mixture_meV_per_atom": 79}, "measured": ["Measured: volume 9.27 Å³/atom (diffraction)."], "notes_on_the_results": {"notes": ["Through its 4 C, V shares edges with 6 Cr, and corners with 4 V (V–C–V 93 to 180°) and 8 Cr. Through its 5 C, Cr shares edges with 3 V and 6 Cr, and corners with 4 V and 9 Cr (Cr–C–Cr 118 to 180°).", "In its magnetic order, a distortion shifts atoms by up to 0.02 Å, which is averaged out in the structure that is given."]}, "run_times": {"relaxation_and_ground_state": ["The learned potential PET-OMat, first guess at the structure, which DFT may not use (10 atoms): 10 s on 4 vCPUs (AMD EPYC).", "r²SCAN single point, 14 runs (10 atoms): from 14 s (576 k-points, light settings) to 39 s (576 k-points, spin-polarised, light settings) on 4 vCPUs (AMD EPYC), summing to 6.3 min.", "r²SCAN single point, 20 runs: from 8 s (10 atoms, 432 k-points, spin-polarised, light settings) to 39 s (20 atoms, 480 k-points, spin-polarised) on 16 vCPUs (AMD EPYC), summing to 6.4 min.", "r²SCAN relaxation, 9 runs: from 8 s (10 atoms, 432 k-points, 6 steps) to 56 s (20 atoms, 210 k-points, spin-polarised, 9 steps) on 16 vCPUs (AMD EPYC), summing to 4.5 min.", "r²SCAN single point (10 atoms, 576 k-points, spin-polarised, light settings): 98 s on 16 vCPUs (AMD EPYC).", "r²SCAN single point with band energies (20 atoms, 480 k-points, bands at 352 k-points, spin-polarised): 86 s on 16 vCPUs (AMD EPYC).", "Together these used 4.2 vCPU-hours."]}}